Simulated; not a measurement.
{"formula": "Ca3Ga2As4", "space_group": "Pnnm", "property": "relaxed structure and formation energy", "method": {"name": "r²SCAN", "program": "dft", "known_error": "On compounds other than oxides and halides in our tests, it missed measured formation enthalpies by 0.06 eV per atom and volumes by 1.6% on average. Its competing phases and elements may have used one too. Put on one zero, their energies agreed within 0.13 meV per atom in nine of ten, but about one magnetic run in fifty ended in another state."}, "notes": ["A learned potential took the relaxation's first steps, and DFT finished it. No distortion of lower symmetry was looked for, except any that an order of spins or orbitals brings, so the crystal may be unstable against one.", "The hull is built from a list of measured and predicted phases of these elements, in the same method. Most of those were relaxed by a learned potential and then loosely by DFT, which in a few left the potential's cell as it was.", "A label such as Ca1 counts that element's sites, in the structure's order.", "The formation energy is relative to fcc Ca, α-Ga and black As (not its usual form)."], "caution": "Some of these results are doubtful; see the notes after them.", "values": {"formation_energy_eV_per_atom": -1.039, "energy_above_hull_meV_per_atom": 0, "cohesive_energy_eV_per_atom": 3.64, "band_gap_eV": 0.59, "gap_is_direct": true, "least_direct_gap_eV": 0.59, "density_g_per_cm3": 4.31, "volume_Å3_per_atom": 23.94, "magnetic_order": "none", "dimensions_of_bonding": 3, "is_polar": false, "nearest_neighbours_Å": {"Ga–As": 2.46, "Ca–As": 2.9}, "neighbours": {"Ca1": "6 As (4 at 2.90 and 2 at 3.06 Å) [CaAs₆ octahedron]", "Ca2": "6 As at 2.92 to 3.52 Å [CaAs₆ octahedron, uneven bonds, angles 81 to 100°]", "Ga": "4 As (1 at 2.46, 1 at 2.50 and 2 at 2.56 Å) [GaAs₄ tetrahedron, angles 99 to 113°]", "As1": "2 Ga at 2.56 Å (108° apart) and 5 Ca at 3.01 to 3.52 Å", "As2": "2 Ga at 2.46 and 2.50 Å (81° apart) and 4 Ca (2 at 2.90 and 2 at 2.92 Å)"}, "shortest_distances_of_other_pairs_Å": {"Ga–Ga": 3.22, "Ca–Ga": 3.46, "Ca–Ca": 3.62}, "lowest_mixture_of_other_formulas": [{"formula": "Ca3GaAs3", "space_group": "Pnma", "share_of_atoms": 0.778, "formation_energy_eV_per_atom": -1.203, "structure_is_from": "the Materials Project"}, {"formula": "GaAs", "space_group": "F-43m", "share_of_atoms": 0.222, "formation_energy_eV_per_atom": -0.454, "structure_is_from": "the Materials Project"}], "energy_above_that_mixture_meV_per_atom": -3}, "structure": {"cell": {"a": 6.591, "b": 15.734, "c": 4.156}, "sites": [["Ca", "2a", 0, 0, 0], ["Ca", "4g", 0.2853, 0.1966, 0], ["Ga", "4g", 0.1329, 0.4142, 0], ["As", "4g", 0.2432, 0.8343, 0], ["As", "4g", 0.2379, 0.5665, 0]], "relaxed_in": "r²SCAN", "before_relaxation": {"source": "a calculated one from the Alexandria database", "space_group": "Pnnm", "cell": {"a": 6.607, "b": 15.835, "c": 4.209}, "sites": [["Ca", "2a", 0, 0, 0], ["Ca", "4g", 0.2873, 0.1966, 0], ["Ga", "4g", 0.1343, 0.4139, 0], ["As", "4g", 0.2395, 0.8336, 0], ["As", "4g", 0.2409, 0.5675, 0]]}}, "notes_on_the_results": {"notes": ["With a gap as narrow as this crystal's, r²SCAN can put the wrong valley lowest, as it does in Ge.", "Through its 6 As, Ca1 shares faces with 2 Ca, edges with 2 Ca and 4 Ga, and corners with 10 Ca (Ca–As–Ca 126 to 143°) and 4 Ga. Through its 6 As, Ca2 shares a face with 1 Ca, edges with 6 Ca and 3 Ga, and corners with 7 Ca (Ca–As–Ca 126 to 163°) and 6 Ga. Through its 4 As, Ga shares edges with 5 Ca and 1 Ga, and corners with 8 Ca and 2 Ga (Ga–As–Ga 108°).", "Learned potentials relaxed some other structures of this formula and put them higher, and DFT didn't calculate them, so one may still be lower. The nearest is in space group C2/c, and is estimated to lie about 15 meV per atom higher.", "The relaxed crystal is itself among the listed phases, one built by analogy with a form of Ca₃In₂As₄.", "No moments survive from a start with parallel spins.", "The band gap is direct, at Γ.", "At its size, the gap in r²SCAN is typically 20 to 40% too narrow, by our tests, and can be under half the real one."]}, "run_times": {"relaxation_and_ground_state": ["The learned potential PET-MAD, first guess at the structure, which DFT may not use (18 atoms): 11 s on 4 vCPUs (Intel Xeon).", "r²SCAN single point, 2 runs (18 atoms): 31 s (24 k-points, spin-polarised) and 31 s (100 k-points) on 4 vCPUs (AMD EPYC).", "r²SCAN relaxation (18 atoms, 48 k-points, 6 steps): 17 s on 16 vCPUs (AMD EPYC).", "r²SCAN single point with band energies (18 atoms, 48 k-points, bands at 90 k-points): 22 s on 16 vCPUs (AMD EPYC).", "r²SCAN single point with band energies, 2 runs (18 atoms, 48 k-points): 32 s (bands at 15 k-points) and 34 s (bands at 6 k-points) on 4 vCPUs (AMD EPYC).", "Together these used 20 vCPU-minutes."]}}